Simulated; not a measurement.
{"formula": "Y3Au2Si3", "space_group": "Cmcm", "property": "plasma frequency and Fermi velocity", "method": {"name": "r²SCAN", "program": "The DFT code and BoltzTraP2 26.3.1", "known_error": "In our tests on 28 metals, its plasma frequencies missed the measured ones by 13% in the median and were mostly too high, most of all in the magnets Fe and FeSn, at 1.7 and 2.6 times the measured."}, "notes": ["BoltzTraP2 interpolated the bands from 1910 irreducible k-points. The sums over the Fermi surface are at 300 K, without spin–orbit coupling. The plasma frequency is Drude's, unscreened. All electrons are taken to have one mean free path λ, which isn't calculated. Correlations that make electrons heavier are left out.", "These are the figures of the magnetic order that is given, and can change much with that order.", "The remaining notes are on the crystal's structure and ground state.", "r²SCAN can give a metal moments that are too large, or that the real one lacks, and can choose the wrong order."], "caution": "The crystal's structure or ground state is in some doubt; see the notes after the results.", "structure": {"cell": {"a": 4.272, "b": 10.645, "c": 14.199}, "sites": [["Y", "4c", 0, 0.1312, 0.25], ["Y", "8f", 0, 0.416, 0.1152], ["Au", "8f", 0, 0.2931, 0.5948], ["Si", "4c", 0, 0.8413, 0.25], ["Si", "8f", 0, 0.1006, 0.0398]], "relaxed_in": "r²SCAN", "starting_structure": "a calculated one from the Alexandria database"}, "values": {"plasma_frequency_eV": 2.75, "rms_fermi_velocity_1e5_m_per_s": 4.01, "resistivity_times_mean_free_path_1e-16_ohm_m2": 28.4, "lowest_plasma_frequency_eV": 2.47, "highest_plasma_frequency_eV": 3.06, "resistivity_times_mean_free_path_along_best_axis_1e-16_ohm_m2": 23.5, "resistivity_times_mean_free_path_along_worst_axis_1e-16_ohm_m2": 34.3, "spin_polarisation_of_current_percent": 26}, "ground_state": {"method": "r²SCAN", "program": "dft", "energy_above_hull_meV_per_atom": 52, "magnetic_order": "ferromagnetic", "kind_of_order_is_decided_in_this_method": false}, "notes_on_the_results": {"notes": ["The plasma frequency is 3.06 eV along b, 2.68 along c and 2.47 along a, with a root mean square of 2.75.", "The resistivity times λ is 23.5 × 10⁻¹⁶ Ω m² along b, 29.5 along c and 34.3 along a, with a harmonic mean of 28.4.", "The mean plasma frequency is 2.18 eV for the majority spin and 1.67 eV for the minority spin, which add in squares. In these sums the two spins have 0.22 and 0.14 states per eV and atom, with root-mean-square velocities of 4.05 and 3.95 × 10⁵ m/s. With one relaxation time, the current's spin polarisation is 26%, in favour of the majority spin.", "The remaining notes are on the crystal's structure and ground state.", "The magnetic order is undecided, since the lowest states are too close to rank with confidence."]}, "run_times": {"this_property": ["r²SCAN single point with band energies, 12 runs (16 atoms, 300 k-points, spin-polarised): from 38 s (bands at 60 k-points) to 1.7 min (bands at 320 k-points) on 16 vCPUs (AMD EPYC), summing to 15 min.", "BoltzTraP2, band interpolation and Boltzmann transport, 5 runs (16 atoms, 16 bands): from 4 s (147 irreducible k-points) to 24 s (1,910 irreducible k-points) on 4 vCPUs (AMD EPYC), summing to 49 s.", "Together these used 4.1 vCPU-hours."]}}